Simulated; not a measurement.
{"film": "amorphous SiOₓ with x = 1.5", "guest": "Ru", "charge": "0", "method": "Plane-wave PAW DFT in our DFT code, at Γ, in fixed periodic cells with one added atom of the guest. Many starts were proposed by a learned potential, and r²SCAN found every structure here, with a cutoff of 330 eV, coarse grids and a held total spin. Energies are single points at those structures, with a free spin and the program's search for lower electronic states, in r²SCAN, r²SCAN+rVV10 and PBEsol at 570 eV, and in HSE06 and DD-PBE0 at 510 eV. (The cutoffs are smooth, and the program's warnings quote their upper ends, 10% higher.) Another method may prefer another site, spin or path than r²SCAN's. DD-PBE0 is PBE0 with 1/ε∞ of exact exchange, here 0.39. A full shell with a wide gap was tested for a magnetic state only in r²SCAN. There is no spin–orbit coupling, and no thermal or zero-point term. A cell's highest filled and lowest empty Kohn–Sham levels are given where they lie at the guest, shifted for its images, which can put them outside the gap.", "cells": "The film is modelled by 5 periodic cells, with no surface, which were chosen from 12 for a low energy and a wide gap. Each was built from chosen groups, with no dangling bond, by Wooten, Winer and Weaire's bond switching on our own rough springs, at a chosen 2.2 g/cm³, so its chemistry is assumed, and a deposited film has more defects. The learned potential PET-MAD-S 1.6 then relaxed each, with or without a brief anneal, and kept whichever of 60 or more local disturbances lowered it, and r²SCAN+rVV10 relaxed it to zero stress. This record uses 2 of them.", "check_against_measurements": "This film and charge haven't been checked. In the method's main check, which it missed, singly charged ions' barriers in SiO₂ and As₂Se₃ were about a quarter too low. Six looser comparisons were from 56% too low to 31% too high, and four disputed or doubtful measurements were missed by factors of 2 to 9.", "known_errors": "Cells' barriers scatter by a median 21% of their mean. A missed chain leaves a barrier too high, and a missed site too low. Searched twice as hard from another seed, 11 barriers under 2.8 eV moved by a mean of 7% (37% at worst). Higher ones are usually too high: 11 moved by a mean of 12% (39% at worst), mostly downwards. The RPA, at r²SCAN's structures, differed from 113 full shells' barriers by a mean of 4%, and VASP's r²SCAN from 14 barriers by 1%. In cells four times as large, 9 barriers at charge +1 moved by a mean of 1.4%, and 3 other saddles weren't found again. Real films have rarer and deeper traps, and other defects, than a few small cells do.", "film_alone": {"atoms_in_a_cell": {"Si": 44, "O": 66}, "density_g_per_cm3": 2.22, "r²SCAN_permittivity_at_Γ_as_a_median_of_three_cells": {"static": 4.45, "optical": 2.58}, "gap_at_Γ_eV": {"r²SCAN": 3.25, "r²SCAN+rVV10": 3.2, "PBEsol": 2.83, "HSE06": 4.02, "DD-PBE0": 5.84}}, "definitions": "A cell's barrier is the highest top on the lowest chain of hops found that takes the guest from its lowest site to a site at least 10 Å away, and counts from the lowest site. The search, in r²SCAN, pulled the guest from the low sites in many directions, ran elastic bands between some of them, converged the saddles that mattered, and relaxed to both sides of each. The other methods were run only at the first site and r²SCAN's one or two highest tops, so they can miss their own highest. It's that atom's own barrier, with no field and no other defect. The charge is the whole cell's, and the barrier has no correction for its images. The film's strain energy is that of its atoms as they stand, with the guest taken away, over the untouched film. Its lasting change compares the last site with the first, each emptied and relaxed. Two of the film's atoms count as bonded up to 0.33 Å over their covalent radii's sum, unless both are Si, Ge, B or P and they share two or more N, O or C neighbours. A bond is listed as broken or made only if their distance also changes by over 0.5 Å, and a metal's contacts with metals, Si or Ge aren't listed.", "this_charge's_mean_energy_over_the_stablest_at_mid-gap_eV": {"r²SCAN": 0.0, "HSE06": 0.0}, "methods_spread_percent_of_r²SCAN's": 10, "methods_agree_on_the_cells'_order": true, "rates": {"about": "log₁₀ of the rate a second of such a move, from each method's mean barrier, with an assumed prefactor of 10¹³ a second, no field, and the film and the charge unchanged. An error of 0.2 eV is 1.5 powers of ten at 400 °C.", "100 °C": {"r²SCAN": -46.3, "r²SCAN+rVV10": -46.3, "PBEsol": -49.5, "HSE06": -44.5, "DD-PBE0": -43.5, "r²SCAN's_slowest_and_fastest_cells": [-55.9, -36.6]}, "400 °C": {"r²SCAN": -19.9, "r²SCAN+rVV10": -19.9, "PBEsol": -21.7, "HSE06": -18.9, "DD-PBE0": -18.3, "r²SCAN's_slowest_and_fastest_cells": [-25.2, -14.5]}}, "by_cell": {"cell 1": {"search": "10 paths that a learned potential proposed, 576 pulls (226 of them drawing together atoms of the film that had lost a bond) and 11 bands met 319 sites and 47 converged saddles, in 27,582 force calls, of which the last 14,090 gained little or nothing.", "r²SCAN": {"lowest_site": {"film's_bonds_changed": {"broken": {"Si–O": 2, "Si–Si": 2}, "made": {"Si–Si": 1, "Si–O": 2}}, "neighbours_Å": "Si 2.14, Si 2.28, Si 2.29, Si 2.50, Si 2.52", "cell's_moment_μB": 0, "highest_filled_level": {"over_the_film's_valence_edge_eV": 0.51, "share_on_the_guest": 0.25}, "lowest_empty_level": {"over_the_film's_valence_edge_eV": 2.73, "share_on_the_guest": 0.27}, "film's_strain_energy_eV": 3.28, "atoms_within_3.6_Å_of_the_guest_xyz": "Si -1.65 -0.39 -1.30; Si 1.38 -0.49 -1.75; Si -0.26 -1.89 1.27; Si -1.93 1.49 0.57; Si 1.92 -1.48 0.68; O 1.51 1.32 2.07; O -1.75 1.13 2.16; O 0.57 2.84 -1.03; Si 1.23 1.85 -2.20; O -0.92 -1.43 2.72; Si 2.80 0.43 1.52; O 0.53 -1.34 -2.95; O -1.90 0.29 -2.75; O -2.98 -1.23 -1.03; Si -1.01 3.20 -0.71"}, "highest_top": {"distance_from_the_lowest_site_Å": 5.0, "film's_bonds_changed_since_then": {"broken": {"Si–O": 1}, "made": {"Si–Si": 1, "Si–O": 1}}, "neighbours_Å": "O 2.16, O 2.17", "cell's_moment_μB": 2.0, "guest's_Hirshfeld_moment_μB": 1.98, "highest_filled_level": {"over_the_film's_valence_edge_eV": 1.93, "share_on_the_guest": 0.81}, "lowest_empty_level": {"over_the_film's_valence_edge_eV": 3.39, "share_on_the_guest": 0.75}, "film's_strain_energy_eV": 0.93, "atoms_within_3.6_Å_of_the_guest_xyz": "O 1.29 -1.44 -0.96; O -1.09 -1.47 1.15; Si 0.68 -0.89 -2.45; O 0.60 2.45 -1.16; Si 0.20 -1.76 2.23; O -0.91 -0.55 -2.85; Si 1.16 -2.87 -0.14; Si -1.72 -2.62 0.13; O 1.46 2.46 1.31; O 1.45 -2.46 1.39; O 3.14 0.44 0.79; O -2.39 -2.06 -1.19; O -0.37 -3.41 -0.35; Si 2.62 1.49 1.90; Si 1.09 3.42 0.08"}, "hops": [{"top_eV": 3.43, "top_is": "the highest point of a pull or a band, as no saddle converged", "neighbours_at_the_top_Å": "Si 2.23, Si 2.24, Si 2.33, Si 2.39, O 2.70, Si 2.77", "next_site_eV": 1.78, "neighbours_there_Å": "Si 2.20, Si 2.24, O 2.40, Si 2.43, O 2.44, Si 2.51", "guest_moves_Å": 1.2, "film's_largest_move_Å": 1.8}, {"top_eV": 3.38, "neighbours_at_the_top_Å": "O 2.15, Si 2.22, Si 2.35, Si 2.49, O 2.50, Si 2.98", "next_site_eV": 2.57, "neighbours_there_Å": "Si 2.17, Si 2.18, O 2.27, O 2.27, O 2.29", "guest_moves_Å": 2.0, "film's_largest_move_Å": 0.3}, {"top_eV": 3.08, "neighbours_at_the_top_Å": "Si 2.12, Si 2.20, O 2.42", "next_site_eV": 2.32, "neighbours_there_Å": "Si 2.21, Si 2.21, O 2.22, O 2.54", "guest_moves_Å": 1.3, "film's_largest_move_Å": 0.7}, {"top_eV": 5.1, "neighbours_at_the_top_Å": "O 2.16, O 2.17", "next_site_eV": 3.41, "neighbours_there_Å": "O 2.10, Si 2.13, O 2.14, Si 2.21, O 2.46", "guest_moves_Å": 6.6, "film's_largest_move_Å": 1.1, "lesser_sites_passed": 4}, {"top_eV": 4.1, "neighbours_at_the_top_Å": "O 2.13, O 2.18, Si 2.19", "next_site_eV": 3.19, "neighbours_there_Å": "Si 2.14, O 2.18, O 2.21, Si 2.23", "guest_moves_Å": 2.5, "film's_largest_move_Å": 1.3, "lesser_sites_passed": 3}, {"top_eV": 4.95, "top_is": "the highest point of a pull or a band, as no saddle converged", "neighbours_at_the_top_Å": "O 2.05, Si 2.20, Si 2.54, O 2.60", "next_site_eV": 4.41, "neighbours_there_Å": "O 2.10, O 2.26, O 2.29", "guest_moves_Å": 1.3, "film's_largest_move_Å": 1.0}], "film's_bonds_changed_at_the_end": {"broken": {"Si–O": 1}, "made": {"Si–Si": 1, "Si–O": 1}}, "lasting_change_in_the_film_eV": -0.62}}, "cell 2": {"search": "7 paths that a learned potential proposed, 243 pulls (76 of them drawing together atoms of the film that had lost a bond) and 12 bands met 109 sites and 31 converged saddles, in 12,802 force calls, of which the last 7,289 gained little or nothing.", "r²SCAN": {"lowest_site": {"film's_bonds_changed": {"broken": {"Si–Si": 3}}, "neighbours_Å": "Si 2.13, Si 2.23, Si 2.39, Si 2.41, O 2.48", "cell's_moment_μB": 0, "highest_filled_level": {"over_the_film's_valence_edge_eV": 0.56, "share_on_the_guest": 0.3}, "lowest_empty_level": {"over_the_film's_valence_edge_eV": 2.03, "share_on_the_guest": 0.36}, "film's_strain_energy_eV": 4.69, "atoms_within_3.6_Å_of_the_guest_xyz": "Si 0.40 -1.93 -0.82; Si -0.68 0.65 -2.03; Si -2.34 -0.37 0.31; Si 0.32 -1.18 2.08; O 2.28 0.81 0.56; Si 2.30 0.04 2.05; O -0.84 3.08 0.33; O -1.51 2.07 -2.13; O -0.64 -3.10 -1.06; O -2.70 -0.37 1.93; O 1.80 -2.47 -1.39; O -0.36 2.10 2.66; O -1.30 -0.32 -3.19"}, "highest_top": {"distance_from_the_lowest_site_Å": 4.6, "film's_bonds_changed_since_then": {"made": {"Si–Si": 3}}, "neighbours_Å": "Si 2.14, Si 2.20, Si 2.35, O 2.45", "cell's_moment_μB": 0.0, "guest's_Hirshfeld_moment_μB": 0.06, "highest_filled_level": {"over_the_film's_valence_edge_eV": 0.89, "share_on_the_guest": 0.46}, "lowest_empty_level": {"over_the_film's_valence_edge_eV": 1.88, "share_on_the_guest": 0.4}, "film's_strain_energy_eV": 2.37, "atoms_within_3.6_Å_of_the_guest_xyz": "Si 1.40 0.01 1.62; Si 0.03 2.10 0.66; Si -0.74 1.59 -1.56; O -1.97 0.46 -1.38; O 1.14 -1.52 2.15; O -1.03 -2.64 0.85; Si 2.96 0.42 -0.24; O 2.48 0.06 -1.77; O 0.17 1.10 -2.84; Si 0.49 -2.79 1.38; O -1.69 0.61 2.87; Si -1.59 2.12 2.26; O 1.41 -3.20 0.10; O 1.21 3.23 0.86; O 1.77 0.81 2.99; Si 1.71 0.66 -3.07"}, "hops": [{"top_eV": 1.86, "neighbours_at_the_top_Å": "Si 2.13, Si 2.21, Si 2.25, O 2.30, O 2.47, Si 2.83", "next_site_eV": 1.16, "neighbours_there_Å": "Si 2.12, Si 2.23, Si 2.24, O 2.26", "guest_moves_Å": 2.7, "film's_largest_move_Å": 1.1, "lesser_sites_passed": 1}, {"top_eV": 2.18, "neighbours_at_the_top_Å": "Si 2.14, Si 2.15, O 2.39, Si 2.48, Si 2.54", "next_site_eV": 1.32, "neighbours_there_Å": "Si 2.10, Si 2.22, Si 2.27, O 2.41", "guest_moves_Å": 1.9, "film's_largest_move_Å": 1.3}, {"top_eV": 3.68, "neighbours_at_the_top_Å": "Si 2.14, Si 2.20, Si 2.35, O 2.45", "next_site_eV": 2.19, "neighbours_there_Å": "Si 2.10, Si 2.22, Si 2.24, O 2.36, O 2.42, Si 2.47", "guest_moves_Å": 2.1, "film's_largest_move_Å": 1.1}, {"top_eV": 2.68, "top_is": "the highest point of a pull or a band, as no saddle converged", "neighbours_at_the_top_Å": "Si 2.21, Si 2.21, Si 2.23, Si 2.30, O 2.38, O 2.45", "next_site_eV": 1.94, "neighbours_there_Å": "Si 2.16, Si 2.23, Si 2.26, Si 2.29, O 2.32, O 2.36", "guest_moves_Å": 0.1, "film's_largest_move_Å": 1.2}, {"top_eV": 2.68, "neighbours_at_the_top_Å": "Si 2.13, Si 2.24, O 2.33, Si 2.47, Si 2.47, Si 2.80", "next_site_eV": 1.38, "neighbours_there_Å": "Si 2.12, Si 2.27, Si 2.29, O 2.32, O 2.57", "guest_moves_Å": 3.0, "film's_largest_move_Å": 0.8, "lesser_sites_passed": 3}, {"top_eV": 1.97, "neighbours_at_the_top_Å": "Si 2.16, O 2.24, Si 2.27, Si 2.31, Si 3.00", "next_site_eV": 0.55, "neighbours_there_Å": "Si 2.23, Si 2.32, Si 2.34, Si 2.60, Si 2.92", "guest_moves_Å": 2.4, "film's_largest_move_Å": 1.2, "lesser_sites_passed": 1}], "film's_bonds_changed_at_the_end": {"broken": {"Si–Si": 1}, "made": {"Si–Si": 2}}, "lasting_change_in_the_film_eV": 0.0}}}, "doubts": ["Some of these results are doubtful; see the notes after them."], "notes_on_the_results": {"doubts": ["At the highest top in cell 1, the state in r²SCAN, r²SCAN+rVV10, PBEsol, HSE06 and DD-PBE0 has a moment of about 2 μB, but the structure was found with 0.", "In cell 1 the single points put the barrier far from the search's own, so an electronic state probably differs.", "At the highest top in cell 2, the state in DD-PBE0 has a moment of about 2 μB, but the structure was found with 0."]}, "run_times": ["further relaxations at one charge, in r²SCAN at the searches' cutoff, in our DFT code, 2 runs (111 atoms): 964 to 2,140 s each on 16 vCPUs (Intel Xeon).", "a stretch of the search for hops, in r²SCAN at the searches' cutoff, in our DFT code, 7 runs (111 atoms): 3 to 9,058 s each on 16 vCPUs (AMD EPYC, Intel Xeon, Intel Xeon 6975P-C).", "searches for saddles and their ends with a learned potential, and not DFT, 4 runs (111 atoms): 370 to 538 s each on one shared H100.", "saddles from proposed paths, in r²SCAN at the searches' cutoff, in our DFT code, 2 runs (111 atoms): 4,675 to 6,394 s each on 16 vCPUs (AMD EPYC, Intel Xeon).", "a stretch of the search for hops, in r²SCAN at the searches' cutoff, in our DFT code (111 atoms): 1,479 s on one H100.", "single points in r²SCAN, with the search for lower states, in our DFT code, 7 runs (110 to 111 atoms): 142 to 3,067 s each on 8 vCPUs (AMD EPYC, Intel Xeon).", "single points in r²SCAN, then r²SCAN+rVV10, then PBEsol, with the search for lower states, in our DFT code, 5 runs (111 atoms): 179 to 1,402 s each on 8 vCPUs (AMD EPYC, Intel Xeon).", "single points in HSE06, then DD-PBE0, with the search for lower states, in our DFT code, 5 runs (111 atoms): 597 to 2,105 s each on 16 vCPUs (AMD EPYC, Intel Xeon).", "relaxations of the film with the guest taken out, in r²SCAN at the searches' cutoff, in our DFT code, 2 runs (110 atoms): 236 to 287 s each on 4 vCPUs (Intel Xeon)."]}